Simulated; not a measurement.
{"formula": "RuSe", "space_group": "P4/nmm", "property": "optical response and colour of a metal", "method": {"name": "r²SCAN+rVV10", "program": "dft", "known_error": "In our tests on 21 metals, its reflectance near 633 nm missed the measured one by 4 percentage points in the median, but by 19 to 28 in copper, TiN and AuAl₂, and in an earlier test by 38 in VN."}, "notes": ["The spectrum is that of independent particles, without local fields or spin–orbit coupling. The free electrons' damping isn't calculated, but taken as 0.1 eV. The transitions between bands are smeared by 0.1 eV, and their lifetimes, which would smooth peaks and dips, are left out.", "A reflectance is a flat surface's at normal incidence, and the colour is that of its mirror reflection in daylight. They and ε are means over polarisations. The film is free-standing and has that mean ε, and the sunlight is AM1.5G. The sphere is far smaller than the wavelength, and a value for a range is a mean over photon energy.", "Local fields would change ε most for light polarised perpendicular to its layers.", "The lowest plasmon is taken as the first energy at which ε₁ rises through zero with an ε₂ under 2, or under 5 if that zero is sharp. The strongest peak of energy loss can lie far higher. Over 8 eV ε₁ often grazes zero, so the plasmon can be many eV wide, and another zero could have counted. Its energy hasn't been tested against measurement."], "structure": {"origin_choice": 2, "cell": {"a": 3.952, "c": 5.248}, "sites": [["Ru", "2a", 0.75, 0.25, 0], ["Se", "2c", 0.25, 0.25, 0.2614]], "relaxed_in": "r²SCAN+rVV10", "starting_structure": "a calculated one from the Alexandria database"}, "values": {"unscreened_plasma_energy_of_free_electrons_eV": 3.48, "least_unscreened_plasma_energy_over_polarisations_eV": 1.38, "polarisation_of_plasmon_and_onset": "across c", "lowest_plasmon_eV": 22.0, "interband_onset_eV": null, "reflectance_percent": {"450 nm": 48, "550 nm": 45, "633 nm": 45, "650 nm": 44}, "permittivity_at_633_nm": {"ε1": 14, "ε2": 17}, "interband_ε2": {"0.5 eV": 6.0, "0.75 eV": 6.4, "1 eV": 8.4, "1.25 eV": 8.2, "1.5 eV": 8.5, "2 eV": 18, "3 eV": 18, "5 eV": 2.7}, "colour_CIELAB": {"L*": 73, "a*": 2, "b*": -3, "C*": 3}, "sunlight_absorbed_by_an_opaque_piece_percent": 58, "daylight_through_a_10_nm_film_percent": 26, "width_of_hyperbolic_range_eV": 0.45, "absorption_of_a_small_sphere_in_water_um2_per_um3": {"400 to 700 nm": 11, "700 to 1350 nm": 3.7}, "mean_interband_ε2_from_800_to_2500_nm": 7.4}, "ground_state": {"method": "r²SCAN+rVV10", "program": "dft", "energy_above_hull_meV_per_atom": 177, "magnetic_order": "none"}, "notes_on_the_results": {"notes": ["The free electrons' plasma energy is 3.48 eV (4.1 across c and 1.4 along c). The plasmon is given for light polarised across c, where the crystal conducts best. That polarisation's ε₁ first rises through zero at 0.84 eV, but with an ε₂ of 14 that is too damped to count as a plasmon. The lowest zero that is sharp, or has little loss, is the plasmon at 22.00 eV.", "Up to 8 eV, the mean ε₂ of the transitions between bands has local peaks of 18 at 2.1 eV, 20 at 2.8 eV and 7.8 at 6.8 eV. For light polarised across c, the ε₂ of the transitions between bands is already over 1 at 0.3 eV, the lowest energy that is looked at, so no onset is given. A clear window, in which it stays under 1 just above the plasmon, is looked for only where the plasmon lies under 5 eV.", "At 633 nm, by axis, ε is 16 + 24i across c and 11 + 3.4i along c. Depending on the polarisation, it reflects 52% across c and 30% along c, a contrast of 21 points by the unrounded values.", "Between 0.5 and 5 eV, a small sphere of it in water absorbs with its most prominent peak at 4.97 eV, where its cross-section for each volume is 93 μm² per μm³ and ε is −2.9 + 3.7i for the polarisation that absorbs most. The sphere's plasmon needs ε₁ near −3.5 and a small ε₂.", "From 4.19 eV to 4.64 eV the crystal is hyperbolic: ε₁ is negative for one polarisation and positive for another, and in both larger in size than ε₂. The loss matters least at 4.32 eV, where ε is −9.1 + 5.3i across c and 5.7 + 0.93i along c. Its lower end is set by the negative ε₁, and just beyond it ε is −11 + 11i across c. Its upper end is set by the negative ε₁, and just beyond it ε is −4.4 + 4.4i across c."]}, "run_times": {"this_property": ["r²SCAN+rVV10 single point with independent-particle optics (4 atoms, 720 k-points, 180-point k-mesh for the optics, 69 bands, k·p interpolation between the k-points): 39 s on 4 vCPUs (Intel Xeon)."]}}